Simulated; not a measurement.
{"formula": "La5Sc4Ag4", "space_group": "I4/m", "property": "magnetic ground state among collinear orders", "method": {"name": "r²SCAN", "program": "dft", "known_error": "On metals with no moment on V to Ni or in an f shell in our tests, it told rightly whether a magnet has a net moment or is an antiferromagnet in 4 of 7, gave moments to 7 of 18 that have no magnetic order, and made weak magnets' moments several times too large. Its competing phases and elements may have used any of our builds. Put on one zero, their energies agreed within 0.13 meV per atom in nine of ten, but about one magnetic run in fifty ended in another state."}, "notes": ["The moments are spins alone, and a site's is that within a sphere whose radius is about 0.4 of its atom's shortest bond.", "A label such as La1 counts that element's sites, in the structure's order."], "caution": "Some of these results are doubtful; see the notes after them.", "values": {"magnetic_order": "ferromagnetic", "kind_of_order_is_decided_in_this_method": true, "net_moment_μB_per_formula_unit": 3.01, "magnetisation_T": 0.096, "site_moments_μB": {"La1": -0.1, "La2": 0.09, "Sc": 0.28}, "spin_polarisation_at_fermi_level_percent": -17, "list_of_orders": [{"order": "parallel spins", "energy_meV_per_magnetic_atom": 0}, {"order": "no moments", "energy_meV_per_magnetic_atom": 12.2}]}, "structure": {"cell": {"a": 12.087, "c": 4.997}, "sites": [["La", "2a", 0, 0, 0], ["La", "8h", 0.3023, 0.3728, 0], ["Sc", "8h", 0.0954, 0.5864, 0], ["Ag", "8h", 0.0717, 0.2576, 0]], "relaxed_in": "r²SCAN", "starting_structure": "a calculated one from the Alexandria database"}, "ground_state": {"method": "r²SCAN", "program": "dft", "energy_above_hull_meV_per_atom": 48}, "notes_on_the_results": {"notes": ["By their coarse meshes of k-points, the list's energies can be several meV off.", "The polarisation is averaged over about 0.1 eV, and is negative since it favours the minority spin.", "DFT often gives a metal weak moments that the real one lacks, so this one's may not be real.", "This is the lowest state found from ten collinear starts. The list's distances and energies, per Sc, are from rougher runs with fewer k-points, on the structure relaxed from parallel spins. With the two compared states relaxed and with the full k-points, the best other state lies 7.2 meV per Sc higher."]}}